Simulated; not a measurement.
{"fragment": "O", "formula": "O", "covered_by": "Si*, 24 in the cell, or 15.2 a nm²", "face": "MnP-type RhSi(011)", "about": "Part of a network of reactions for the thermal atomic layer deposition of RhSi on itself. The slab was cut from the crystal at rev-vdW-DF2's lattice (a = 5.570, b = 3.107, c = 6.393 Å), and is 7.0 Å thick, with its lowest 50% of atoms held and Si outermost. In rev-vdW-DF2 it had the lowest surface energy of 38 endings of 9 low-index faces that aren't polar, each in its smallest cell, at chemical potentials midway between those of the film's equilibria with its two neighbouring solids. In rev-vdW-DF2's tests of this slab with Cl, CO and an adatom, a finer k-mesh than the energies' moved an energy of adsorption by up to 0.02 eV (1.2%), and more held layers by 0.05 eV (3.8%), where the percentages are of those energies' mean size. The film is taken to be this form of the crystal, though it may grow in another, or be amorphous.", "method": "Plane-wave PAW DFT in our DFT code. rev-vdW-DF2 made the structures and vibrations, from starts that learned potentials proposed, and r²SCAN+rVV10, optB88-vdW and RPBE are single points on those structures. optB88-vdW is close kin to rev-vdW-DF2, so their agreement shows little. RPBE has no dispersion, so it binds large fragments too weakly, to the slab and to each other. A star marks what is adsorbed. Energies are electronic, with no zero-point energy unless they say so. PET-MAD ran with D3 dispersion. The slab is Rh48Si48, with its lowest 48 atoms held, in a cell of 1.58 nm² by 22.5 Å, with a dipole correction. Its k-mesh is 2×2 shifted for structures and 2×2 shifted for energies, which are extrapolated from a Gaussian smearing of 0.2 eV. Each energy had a search for lower electronic states. rev-vdW-DF2's also tested for a magnet, and the other methods have spin only where it found one. In a bond or a structure the slab's atoms are marked (s) and the layer's (l), and z is from the slab's highest atom under the layer alone. Atoms count as bonded within 1.22 times the sum of their covalent radii plus 0.1 Å, and hollows of different stacking aren't told apart. Wavenumbers are with the slab held still, so by the reduced mass the stretch of a bond to one of its atoms is too low, by up to about half where that atom is much the lighter. The layer is held still too, so the stretch of a heavy atom's bond to one of its light atoms can be several times too low. The layer serves as the surface. Its atoms stay near their places in the lowest arrangement found in which all touch the slab, and none of the slab's moves by over about 1.8 Å. Each energy is taken against that layer alone. Whatever the equation names is added to the whole layer. Whether such a layer would form, or last at a process's temperature, isn't tested here.", "the_layer_alone_in_rev-vdW-DF2": {"copies_by_their_bonds": {"Si to 2 Rh and 1 Si": 8, "Si to 1 Si": 7, "Si to 1 Rh and 1 Si": 5, "Si to 1 Rh and 2 Si": 4}, "contacts_of_bonding_length_between_copies": {"Si–Si": 34}}, "known_errors": ["Against 9 binding energies of H, O and small molecules on Ru, Rh and Ir, derived from measurements, the mean absolute error was 0.33 eV (29% of the mean size) in rev-vdW-DF2, 0.49 (43%) in r²SCAN+rVV10, 0.33 (29%) in optB88-vdW and 0.29 (25%) in RPBE. In rev-vdW-DF2, all of them were too strong. RPBE's error is mostly that of NH₃ and two alkanes, which it binds too weakly or not at all. In rev-vdW-DF2, 7 differences between them of over 0.2 eV (0.61 on average) were 25% off, and 100% had the right sign. So rev-vdW-DF2 missed our pass mark (0.2 eV and 25%, with differences under 50% off and 85% right in sign). Trends between faces are barely tested. No measured case had a halogen, a precursor or a large ligand, or was on Mo or a compound.", "That check is of clean faces. Among spectators only two values were checked, water's binding among O on Ru and CO's barrier to burning among O on Rh (with 0.44 of a layer, against the measured 0.5), and the mean absolute error was 0.18 eV (20% of the mean size) in rev-vdW-DF2, 0.33 (37%) in r²SCAN+rVV10, 0.18 (21%) in optB88-vdW and 0.27 (30%) in RPBE. These are too few for a pass.", "A lower arrangement may exist. A fragment that is no step's reactant has seldom had such a start.", "Of 161 random states and tops on covered faces, a search twice as long from another seed found one lower by over 0.1 eV for 29 (18%), by 1.12 eV at most, and only a higher one for 25. It found one for 1 of the 2 that had none.", "In 14 random cases with no spin in the narrower cells, VASP's r²SCAN+rVV10 gave the saddles' heights over their two ends within 0.008 eV of this program's on average (1.0% of their mean size), and 0.04 eV at worst."], "search": "The learned potential PET-MAD relaxed 32 starts. Another learned potential relaxed the lowest again, with more starts. DFT relaxed 3 of the proposed structures.", "reaction": "H2O(g) → O* + H2(g)", "its_energy_eV": {"covered": {"rev-vdW-DF2": -1.21, "r²SCAN+rVV10": -1.3, "optB88-vdW": -1.29, "RPBE": -0.91, "range": "0.39 eV, 33% of their mean size (0.09 eV without RPBE)", "signs": "agree"}, "clean": {"rev-vdW-DF2": 0.15, "r²SCAN+rVV10": 0.18, "optB88-vdW": 0.01, "RPBE": 0.43}}, "rise_from_the_clean_face_eV": {"rev-vdW-DF2": -1.35, "r²SCAN+rVV10": -1.48, "optB88-vdW": -1.3, "RPBE": -1.34, "range": "0.18 eV, 13% of their mean size (0.18 eV without RPBE)", "signs": "agree"}, "in_rev-vdW-DF2": {"bonded": "O to 2 Si", "bonded_on_the_clean_face": "O to 1 Rh and 1 Si", "bonds_to_the_slab_Å": {"O1–Si(l)": [1.7, 1.71]}, "bader_charge_e": -1.61, "work_function_eV": {"the_layer_alone": 4.76, "with_it": 4.82}, "wavenumbers_cm-1": "221 498 584", "structure_Å": "O1 0.00 0.00 2.90; Si(l) -1.29 -0.43 1.88; Si(l) 1.39 0.45 2.03"}, "run_times": ["a search for a fragment's layers with the learned potential PET-MAD (132 atoms): 6,828 s on 16 vCPUs (AMD EPYC).", "anneals by molecular dynamics, and relaxations with a learned potential, and not DFT (120 atoms): 67 s on one shared H100.", "relaxations with a learned potential, and not DFT, 2 runs (120 to 121 atoms): 1 to 4 s each on one shared H100.", "rev-vdW-DF2 relaxation of a slab in our DFT code, 8 runs (120 to 121 atoms): 92 to 256 s each on 16 vCPUs (AMD EPYC, Intel Xeon).", "rev-vdW-DF2 single point on a slab in our DFT code, with a search for lower electronic states, 3 runs (120 to 121 atoms): 32 to 884 s each on 16 vCPUs (AMD EPYC, Intel Xeon).", "a search for a fragment's poses with the learned potential PET-MAD (121 atoms): 97 s on 16 vCPUs (AMD EPYC).", "r²SCAN+rVV10 single point on a slab in our DFT code, with a search for lower electronic states, 2 runs (120 to 121 atoms): 199 to 221 s each on 16 vCPUs (AMD EPYC, Intel Xeon).", "optB88-vdW single point on a slab in our DFT code, with a search for lower electronic states, 2 runs (120 to 121 atoms): 39 to 40 s each on 16 vCPUs (AMD EPYC).", "RPBE single point on a slab in our DFT code, with a search for lower electronic states, 2 runs (120 to 121 atoms): 26 to 41 s each on 16 vCPUs (AMD EPYC).", "rev-vdW-DF2 force constants of an adsorbate by finite differences in our DFT code (121 atoms): 252 s on 16 vCPUs (Intel Xeon)."]}